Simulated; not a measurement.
{"material": "amorphous Hf oxynitride with 48% N", "nominal_atomic_percent": {"Hf": 38.27, "N": 29.63, "O": 32.1}, "how_its_cells_were_made": "The learned potential PET-MAD-S 1.6 cooled 6 melts of about 102 atoms (starting temperature 4400 to 4500 K) at 97 to 300 K/ps, with its pressure corrected to DFT's, to 45% of their starting temperature, and then to 300 K in a few ps. VASP, in r²SCAN+rVV10 without spin, then relaxed each glass's atoms and volume at 0 K. Springs kept the hot anions from pairing. So fast a quench leaves more disorder than a real glass has, and the composition may really crystallise or unmix.", "cell": "Number 3 of 6. One cell's values scatter about the glass's.", "atoms_in_the_cell": {"Hf": 38, "N": 30, "O": 31}, "structure": {"method": "A learned potential's quench, last relaxed in r²SCAN+rVV10 by our DFT code.", "cubic_cell_side_angstrom": 10.786, "positions_angstrom": {"Hf": [[9.62, 3.42, 10.72], [8.8, 3.79, 6.22], [2.38, 10.72, 2.06], [9.9, 8.62, 1.26], [0.93, 6.32, 6.53], [7.17, 0.22, 3.72], [9.44, 5.99, 8.8], [8.21, 9.01, 9.34], [1.89, 8.15, 9.13], [4.32, 10.57, 4.38], [9.14, 1.18, 8.05], [3.89, 4.37, 7.44], [4.68, 2.69, 1.57], [5.0, 9.06, 10.33], [7.57, 6.32, 0.85], [6.46, 6.74, 7.46], [3.61, 1.39, 8.74], [1.74, 10.28, 6.8], [0.67, 3.3, 7.83], [4.29, 5.76, 0.12], [6.72, 7.97, 4.18], [6.68, 3.73, 9.2], [10.14, 0.04, 3.9], [9.31, 6.23, 3.73], [7.88, 0.68, 0.73], [3.81, 7.73, 5.66], [5.77, 9.95, 7.12], [1.04, 8.17, 4.0], [5.96, 2.37, 6.22], [7.51, 3.23, 3.02], [4.18, 8.05, 2.31], [0.4, 10.78, 9.94], [2.58, 2.52, 4.89], [10.6, 2.99, 3.09], [1.84, 3.06, 0.11], [5.51, 5.06, 4.65], [1.73, 5.39, 2.35], [9.5, 8.94, 6.45]], "N": [[8.56, 7.58, 7.77], [0.38, 3.98, 1.4], [5.66, 7.17, 0.74], [3.49, 1.36, 3.27], [3.74, 9.7, 0.99], [9.35, 10.27, 10.65], [0.38, 9.82, 5.3], [0.12, 6.94, 2.54], [3.81, 9.88, 6.26], [2.32, 1.58, 6.78], [10.09, 2.24, 6.64], [6.53, 1.57, 2.19], [10.3, 7.26, 5.29], [2.97, 6.7, 1.46], [7.03, 3.58, 4.99], [6.04, 0.54, 5.47], [8.9, 7.48, 10.61], [4.7, 5.98, 6.45], [3.14, 4.11, 1.22], [8.25, 4.85, 10.19], [10.21, 4.92, 7.17], [10.43, 10.1, 7.99], [4.29, 3.48, 5.51], [5.79, 9.6, 3.28], [6.01, 8.26, 6.08], [2.09, 8.04, 7.0], [10.58, 1.94, 9.39], [2.94, 9.14, 3.66], [5.01, 6.93, 3.87], [5.05, 2.68, 8.1]], "O": [[3.69, 1.77, 10.76], [8.7, 10.31, 2.37], [1.3, 1.09, 0.74], [9.12, 2.37, 1.65], [0.83, 1.39, 3.7], [7.53, 4.99, 7.64], [5.23, 5.34, 8.93], [6.23, 8.31, 8.74], [0.48, 9.73, 2.54], [0.54, 6.8, 8.63], [8.83, 1.67, 4.02], [2.2, 10.29, 8.89], [2.0, 4.56, 6.75], [0.3, 4.38, 9.66], [0.79, 8.84, 10.76], [9.58, 4.25, 4.27], [1.54, 3.95, 3.89], [3.63, 7.43, 9.65], [2.56, 3.3, 8.98], [5.57, 4.06, 2.85], [5.67, 3.93, 0.21], [7.6, 2.51, 7.48], [7.49, 6.18, 4.92], [6.78, 9.98, 10.72], [8.18, 5.0, 2.25], [7.78, 10.37, 7.69], [8.2, 7.59, 2.55], [4.85, 10.56, 8.87], [7.9, 2.08, 10.0], [2.17, 6.6, 4.69], [8.43, 9.68, 4.86]]}}, "density": {"method": "The volume that VASP's r²SCAN+rVV10 gave after the learned potential's quench.", "known_error": "It was 4% from the measured density (root mean square) in 45 oxide glasses and dense films.", "g_per_cm3": 10.2}, "thermal_conductivity": {"method": "Calculated by the harmonic theory of Allen and Feldman, in r²SCAN+rVV10 without spin, by our plane-wave PAW DFT code. That relaxed the cell's atoms again at its volume, to 0.003 eV/Å, and found its force constants by perturbation theory, at 500 eV and Γ. They were interpolated to 4×4×4 wavevectors, with the long-ranged forces of the Born charges. A mode's diffusivity sums its couplings to the others by the heat flux, and we gave that sum's delta function a Gaussian's standard deviation of 1.1 meV, which is four spacings of the lower half of the modes. The modes have Bose–Einstein statistics, and the structure is frozen at every temperature. Anharmonicity, the long free paths of sound waves, any electrons' heat and a film's interfaces are left out.", "known_error": "It usually reads low, and it failed its check on films. For about 55 bulk oxide glasses at room temperature, it gave a median 0.8 of the measured value, and 0.65 to 1.1 for eight in ten. About a quarter of those were measured as diffusivities, which we multiplied by our own heat capacities. For 19 oxide and nitride films the median was 0.8 too, but that range was 0.5 to 1.6, and it predicted the changes between one laboratory's films no better than assuming none. In–Zn and In–Ga–Zn oxides read 0.45 to 0.75, and no oxide of Hf or Zr could be checked. Other temperatures are nearly unchecked, and the cold values can be much lower still, as Si₃N₄'s was at 100 K.", "at_300_k_w_per_m_k": 0.859, "along_x_y_and_z_at_300_k_w_per_m_k": [0.879, 0.878, 0.821], "by_temperature_w_per_m_k": {"100 K": 0.435, "150 K": 0.588, "200 K": 0.707, "250 K": 0.795, "300 K": 0.859, "400 K": 0.94, "500 K": 0.984, "600 K": 1.01}}, "dielectric_response": {"method": "Perturbation theory in r²SCAN+rVV10 by our DFT code, on a shifted 2×2×2 mesh, with the ions' part from the harmonic modes at Γ. One soft mode can dominate that part in a cell.", "known_error": "These weren't themselves checked against measurements. In 356 oxide cells both constants were a median 2% above those of a method in VASP, whose static constant erred by about 25% against measured oxides. That one was 1.6 to 1.8 times too high for five of nine films with much La or Zr, and only 0.4 to 0.6 of the four highest measured constants, those of Nb₂O₅, SrTa₂O₆, LaLuO₃ and a bismuth borate.", "electronic_dielectric_constant": 6.05, "static_dielectric_constant": 28.4, "mean_born_charges_e": {"Hf": 4.9, "N": -3.36, "O": -2.76}}, "notes_on_the_results": {"remarks": ["1 of the 6 melts showed Bragg peaks at first, and ended amorphous only when cooled again, faster."]}, "run_times": ["r²SCAN+rVV10 relaxation, perturbation theory with a field and Allen–Feldman sums in our DFT code (99 atoms): 999 s on 16 vCPUs (AMD EPYC)."]}